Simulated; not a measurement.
{"formula": "Mg2RhGe", "space_group": "P6_3/mmc", "property": "optical response and colour of a metal", "method": {"name": "r²SCAN", "program": "dft", "known_error": "In our tests on 21 metals, its reflectance near 633 nm missed the measured one by 4 percentage points in the median, but by 19 to 28 in copper, TiN and AuAl₂, and in an earlier test by 38 in VN."}, "notes": ["The spectrum is that of independent particles, without local fields or spin–orbit coupling. The free electrons' damping isn't calculated, but taken as 0.1 eV. The transitions between bands are smeared by 0.1 eV, and their lifetimes, which would smooth peaks and dips, are left out.", "The lowest plasmon is taken as the first energy at which ε₁ rises through zero with an ε₂ under 2, or under 5 if that zero is sharp. The strongest peak of energy loss can lie far higher. Over 8 eV ε₁ often grazes zero, so the plasmon can be many eV wide, and another zero could have counted. Its energy hasn't been tested against measurement."], "structure": {"cell": {"a": 4.268, "c": 8.779}, "sites": [["Mg", "4f", "1/3", "2/3", 0.5838], ["Rh", "2c", "1/3", "2/3", 0.25], ["Ge", "2b", 0, 0, 0.25]], "relaxed_in": "r²SCAN", "starting_structure": "a calculated one from the Open Quantum Materials Database"}, "values": {"unscreened_plasma_energy_of_free_electrons_eV": 5.14, "least_unscreened_plasma_energy_over_polarisations_eV": 1.53, "polarisation_of_plasmon_and_onset": "across c", "lowest_plasmon_eV": 15.6, "interband_onset_eV": null, "reflectance_percent": {"450 nm": 49, "550 nm": 57, "633 nm": 56, "650 nm": 55}, "permittivity_at_633_nm": {"ε1": -1.0, "ε2": 16}, "interband_ε2": {"0.5 eV": 8.1, "0.75 eV": 24, "1 eV": 20, "1.25 eV": 16, "1.5 eV": 13, "2 eV": 15, "3 eV": 8.8, "5 eV": 7.5}, "plasmonic_quality_−ε1/ε2_at_633_nm": 0.07, "colour_CIELAB": {"L*": 80, "a*": -3, "b*": 7, "C*": 8}, "sunlight_absorbed_by_an_opaque_piece_percent": 44, "daylight_through_a_10_nm_film_percent": 29, "width_of_hyperbolic_range_eV": 0.27, "absorption_of_a_small_sphere_in_water_um2_per_um3": {"400 to 700 nm": 22, "700 to 1350 nm": 4.4}, "mean_interband_ε2_from_800_to_2500_nm": 18}, "ground_state": {"method": "r²SCAN", "program": "dft", "energy_above_hull_meV_per_atom": 0, "magnetic_order": "none"}, "notes_on_the_results": {"notes": ["A reflectance is a flat surface's at normal incidence, and the colour is that of its mirror reflection in daylight. They and ε are means over polarisations. The film is free-standing, and the sunlight is AM1.5G. The sphere is far smaller than the wavelength, and a value for a range is a mean over photon energy.", "The crystal is so anisotropic that the film is calculated from the whole tensor of ε, and not from its mean. The film's value is the daylight that passes through flat grains which are much wider than the wavelength, averaged over all their orientations, for unpolarised light that falls face on. A single crystal 10 nm thick would pass 26 to 32%, depending on its orientation. A film whose grains are far smaller than its thickness would pass 30%, by Bruggeman's effective medium. We haven't tested either model of the grains against a measured film, and grains of a size between them can give a value outside both.", "The free electrons' plasma energy is 5.14 eV (6.2 across c and 1.5 along c). The plasmon is given for light polarised across c, where the crystal conducts best. That polarisation's ε₁ first rises through zero at 3.16 eV, but with an ε₂ of 5.4 that is too damped to count as a plasmon. The lowest zero that is sharp, or has little loss, is the plasmon at 15.60 eV.", "Up to 8 eV, the mean ε₂ of the transitions between bands has local peaks of 25 at 0.8 eV, 16 at 1.9 eV, 12 at 3.9 eV and 8.6 at 5.4 eV. For light polarised across c, the ε₂ of the transitions between bands is already over 1 at 0.3 eV, the lowest energy that is looked at, so no onset is given. A clear window, in which it stays under 1 just above the plasmon, is looked for only where the plasmon lies under 5 eV.", "At 633 nm, by axis, ε is −8.6 + 18i across c and 14 + 11i along c. Depending on the polarisation, it reflects 63% across c and 41% along c, a contrast of 22 points.", "Between 0.5 and 5 eV, a small sphere of it in water absorbs with its most prominent peak at 3.08 eV, where its cross-section for each volume is 39 μm² per μm³ and ε is −0.88 + 5.6i for the polarisation that absorbs most. By 5 eV that cross-section has risen further, to 54. The sphere's plasmon needs ε₁ near −3.5 and a small ε₂.", "From 0.43 eV to 0.70 eV the crystal is hyperbolic: ε₁ is negative for one polarisation and positive for another, and in both larger in size than ε₂. The loss matters least at 0.48 eV, where ε is −118 + 43i across c and 5.9 + 2.2i along c. Its lower end is set by the positive ε₁, and just beyond it ε is 2.7 + 3.2i along c. Its upper end is set by the negative ε₁, and just beyond it ε is −41 + 43i across c."]}, "run_times": {"this_property": ["r²SCAN single point with independent-particle optics (8 atoms, 500 k-points, 52 empty bands): 13 min on 4 vCPUs (AMD EPYC)."]}}